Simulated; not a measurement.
{"formula": "Cu3Sb", "space_group": "Fm-3m", "property": "plasma frequency and Fermi velocity", "method": {"name": "r²SCAN", "program": "The DFT code and BoltzTraP2 26.3.1", "known_error": "In our tests on 28 metals, its plasma frequencies missed the measured ones by 13% in the median and were mostly too high, most of all in the magnets Fe and FeSn, at 1.7 and 2.6 times the measured."}, "notes": ["BoltzTraP2 interpolated the bands from 286 irreducible k-points. The sums over the Fermi surface are at 300 K, without spin–orbit coupling. The plasma frequency is Drude's, unscreened. All electrons are taken to have one mean free path λ, which isn't calculated. Correlations that make electrons heavier are left out.", "The remaining notes are on the crystal's structure and ground state.", "A real form can lie above another if it is made at high pressure or temperature. DFT can also misrank two forms, as r²SCAN puts rutile above anatase, and hcp Co above bcc."], "caution": "The crystal's structure or ground state is in some doubt; see the notes after the results.", "values": {"plasma_frequency_eV": 4.79, "rms_fermi_velocity_1e5_m_per_s": 7.14, "resistivity_times_mean_free_path_1e-16_ohm_m2": 16.7}, "structure": {"cell": {"a": 6.169}, "sites": [["Cu", "4a", 0, 0, 0], ["Cu", "8c", 0.25, 0.25, 0.25], ["Sb", "4b", 0.5, 0.5, 0.5]], "relaxed_in": "r²SCAN", "starting_structure": "a calculated one from the Materials Project"}, "ground_state": {"method": "r²SCAN", "program": "dft", "energy_above_hull_meV_per_atom": 210, "magnetic_order": "none"}, "notes_on_the_results": {"notes": ["On their own k-mesh, these sums have 0.25 states per eV and atom at the Fermi level.", "The remaining notes are on the crystal's structure and ground state.", "Another structure of this formula, one built by analogy with a form of Cu₃As, in space group I-43d, lies 119 meV per atom below the crystal."]}, "run_times": {"this_property": ["r²SCAN single point with band energies, 5 runs (4 atoms, 9×9×9 k-mesh): from 7 s (bands at 56 k-points) to 15 s (bands at 320 k-points) on 4 vCPUs (AMD EPYC), summing to 51 s.", "BoltzTraP2, band interpolation and Boltzmann transport, 3 runs (4 atoms, 3 bands): from 6 s (56 irreducible k-points) to 7 s (286 irreducible k-points) on 4 vCPUs (Intel Xeon), summing to 19 s.", "Together these used 4.7 vCPU-minutes."]}}